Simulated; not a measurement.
{"formula": "Ca3NF3", "space_group": "Pm-3m", "property": "band gap", "method": {"name": "HSE06, without phonons or spin–orbit coupling, but for the values that name the coupling", "program": "dft", "known_error": "In our tests on 150 semiconductors to which it gave 1 to 4 eV, HSE06 missed the measured gap by 0.3 eV on average, and was up to about 1 eV too narrow in ionic ones."}, "values": {"band_gap_eV": 3.37, "gap_type": "direct", "valence_top_at": "Γ", "conduction_bottom_at": "Γ", "least_direct_gap_eV": 3.37, "band_gap_with_spin_orbit_eV": 3.37}, "structure": {"cell": {"a": 4.78}, "sites": [["Ca", "3c", 0, 0.5, 0.5], ["N", "1b", 0.5, 0.5, 0.5], ["F", "3d", 0.5, 0, 0]], "relaxed_in": "r²SCAN", "starting_structure": "a calculated one, made by putting other elements into a structure from the Materials Project or the Crystallography Open Database and relaxing it with the learned potential PET-OMat"}, "ground_state": {"method": "r²SCAN", "program": "dft", "energy_above_hull_meV_per_atom": 33, "band_gap_eV": 2.58, "magnetic_order": "none"}, "notes_on_the_results": {"notes": ["Spin–orbit coupling doesn't change the gap in r²SCAN on this structure, and so is taken not to change HSE06's."]}, "run_times": {"this_property": ["HSE06 single point with band energies (7 atoms, 5×5×5 k-mesh, bands at 1 k-point): 12 s on 16 vCPUs (AMD EPYC).", "r²SCAN+SOC single point with band energies (7 atoms, 5×5×5 k-mesh, with a search for the band edges over many further k-points): 8 s on 16 vCPUs (AMD EPYC).", "Together these used 5.3 vCPU-minutes.", "Of these, the runs added for a study of the band edges with spin–orbit coupling (methods run: r²SCAN+SOC) used 2.1 vCPU-minutes.", "A calculation may also rest on runs that weren't added for it."]}}